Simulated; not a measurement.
{"formula": "Na3BiCd2O6", "space_group": "C2/m", "property": "refractive index and optical absorption", "method": {"name": "r²SCAN by independent particles, moved to HSE06's gap, without excitons, local fields, phonons or spin–orbit coupling", "program": "dft", "known_error": "In our tests on 54 crystals with direct gaps over 1.2 eV, it missed the refractive index measured below the gap by 3% on average, while Abbe numbers were about a quarter too high, and absorption near the edge was often only half the measured."}, "notes": ["If p, d or f levels of Bi form a band edge, spin–orbit coupling mixes them, which can brighten a weak or forbidden transition, though not one that parity forbids, and can shrink the spread between polarisations.", "The onsets share the error of HSE06's gap. In our tests on 31 oxides and halides of Zn, Cd, Ga, In, Ge, Sn or Sb, HSE06's gap was nearly always narrower than the measured one, by 0.55 eV on average.", "The remaining notes are on the crystal's structure and ground state.", "The gap of an oxide of Zn, Cd, In or tetravalent Sn in r²SCAN is often half the real one."], "values": {"refractive_index_at_long_wavelengths": 1.97, "electronic_permittivity": 3.87, "refractive_index_at_589_nm": 2.05, "refractive_index_at_589_nm_by_polarisation": {"nearly perpendicular to the ab plane": 2.0, "along b": 2.07, "at 3° from a": 2.07}, "birefringence_at_long_wavelengths": 0.067, "birefringence_at_589_nm": 0.074, "abbe_number": null, "onset_of_direct_absorption_at_1_per_μm_eV": 3.03, "onset_above_band_gap_eV": 0.67, "onset_of_direct_absorption_at_10_per_μm_eV": 3.57, "direct_absorption_at_589_nm_per_μm": 0, "efficiency_of_an_ideal_solar_cell_0.5_μm_thick_by_direct_absorption_percent": 5.2}, "structure": {"cell": {"a": 5.765, "b": 9.954, "c": 5.785, "beta": 109.75}, "sites": [["Na", "2a", 0, 0, 0], ["Na", "4g", 0, 0.3294, 0], ["Bi", "2d", 0, 0.5, 0.5], ["Cd", "4h", 0, 0.1666, 0.5], ["O", "4i", 0.268, 0, 0.718], ["O", "8j", 0.2274, 0.3465, 0.7234]], "relaxed_in": "r²SCAN", "starting_structure": "a calculated one from the Alexandria database"}, "ground_state": {"method": "r²SCAN", "program": "dft", "energy_above_hull_meV_per_atom": 0, "magnetic_order": "none"}, "notes_on_the_results": {"notes": ["Every transition is moved up by 0.95 eV, which makes the least direct gap 2.46 eV, as in HSE06. The band gap in HSE06 is 2.36 eV, and without phonons nothing is absorbed between the two.", "The transition across r²SCAN's least direct gap, at Γ, is forbidden or nearly so: its Kane energy 2|p|²/m is under 0.01 eV. The first transition at that point whose mean Kane energy is 1 eV or more lies 0.75 eV higher.", "Direct absorption that is under 1 per μm, but can still matter in a thick piece, begins at the least direct gap of 2.46 eV.", "Some polarisation reaches 1 per μm at 2.84 eV, and at 3.20 eV all of them do, a spread of 0.35 eV. The first polarisation lies at 4° from a and the last at 40° from c, 66° apart.", "Up to 9 eV, the mean ε₂, smoothed by 0.1 eV, has peaks of 2.2 at 4.3 eV and 5.5 at 7.0 eV.", "The mean index rises by 0.0786 from 656 to 486 nm, for an Abbe number of 13.3, which doesn't count, since the crystal absorbs at or near those wavelengths.", "Sunlight (AM1.5G) offers 8.0 mA/cm² above the band gap of 2.36 eV, of which a film 500 nm thick on a mirror, with no reflection at its front, absorbs 2.8 by direct transitions. With only the radiative loss of a perfect absorber with that gap, a film's efficiency would be 5.2%."]}, "run_times": {"this_property": ["HSE06 single point with band energies (12 atoms, 96 k-points, bands at 6 k-points): 20 s on 16 vCPUs (AMD EPYC).", "r²SCAN single point with independent-particle optics (12 atoms, 96 k-points, 48-point k-mesh for the optics, 94 bands, k·p interpolation between the k-points): 32 s on 4 vCPUs (AMD EPYC).", "r²SCAN single point with independent-particle optics (12 atoms, 96 k-points, 1 k-point for the optics, 18 empty bands): 13 s on 4 vCPUs (AMD EPYC).", "Together these used 8.3 vCPU-minutes."]}}